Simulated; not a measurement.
{"formula": "CaSnSe2F", "space_group": "P4/nmm", "property": "band gap", "method": {"name": "HSE06, without phonons or spin–orbit coupling, but for the values that name the coupling", "program": "dft", "known_error": "In our tests HSE06 closed several narrow gaps, of up to 0.3 eV, and an optical one of 0.75 eV. A zero can also be false where the real crystal has a lower symmetry."}, "notes": ["The calculation keeps the crystal's symmetry, so it could miss a gap that needs orbitals or charges to order, or atoms to pair."], "values": {"band_gap_eV": 0.0, "band_gap_with_spin_orbit_eV": 0.0}, "structure": {"origin_choice": 2, "cell": {"a": 3.875, "c": 14.801}, "sites": [["Ca", "2c", 0.25, 0.25, 0.0891], ["Sn", "2c", 0.25, 0.25, 0.6499], ["Se", "2c", 0.25, 0.25, 0.3962], ["Se", "2c", 0.25, 0.25, 0.8206], ["F", "2a", 0.75, 0.25, 0]], "relaxed_in": "r²SCAN+rVV10", "starting_structure": "a calculated one from the Alexandria database"}, "ground_state": {"method": "r²SCAN+rVV10", "program": "dft", "energy_above_hull_meV_per_atom": 37, "band_gap_eV": 0.0, "band_gap_with_spin_orbit_eV": 0.0, "magnetic_order": "none"}, "notes_on_the_results": {"notes": ["When HSE06 is made self-consistent with spin–orbit coupling, there is still no gap."]}, "run_times": {"this_property": ["HSE06 single point with band energies (10 atoms, 98 k-points, bands at 5 k-points): 21 s on 16 vCPUs (AMD EPYC).", "r²SCAN+SOC single point with band energies (10 atoms, 144 k-points, with a search for the band edges over many further k-points): 19 s on 16 vCPUs (AMD EPYC).", "HSE06+SOC single point with band energies (10 atoms, 98 k-points, bands at 3 k-points): 2.2 min on 32 vCPUs (AMD EPYC).", "r²SCAN single point, 2 runs (10 atoms): 6 s (36 k-points) and 16 s (392 k-points) on 4 vCPUs (AMD EPYC).", "r²SCAN single point with band energies (10 atoms, 196 k-points, bands at 111 k-points): 10 s on 16 vCPUs (AMD EPYC).", "Together these used 84 vCPU-minutes."]}}